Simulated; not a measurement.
{"formula": "Zr2CrIr2CuAl2", "space_group": "P-4m2", "property": "magnetocrystalline anisotropy and orbital moments", "method": {"name": "r²SCAN with spin–orbit coupling, in the projected form, by second variation, summed by tetrahedra", "program": "dft", "known_error": "On 20 ferromagnetic metals in our tests, given their measured structures and orders, it had the measured easy direction for 16 and the anisotropy constant within a factor of two for 10, but another order can reverse its sign. r²SCAN has no unique form for spins that can tilt. On 60 random magnets with small cells, in the DFT code but with smearing, older PAW data and coarser k-meshes, the spin–orbit part in its multicollinear form, which we trust less, differed from the projected form's by a median of 21%, and had the other sign for 6. In the projected form, second variation came within 10% of self-consistent runs for 56 of the 58 of those that had both."}, "notes": ["The anisotropy field is 2K/M, the magnetic hardness is √(K/μ₀M²), and the bound on the energy product is for a coercivity as large as that field.", "With so heavy an element, second variation can be a third off a self-consistent result.", "The anisotropy is for 0 K, and includes the dipolar energy. We haven't tested the orbital moments against measurements.", "An element's sites are numbered as they come in the structure.", "The remaining notes are on the crystal's structure and ground state.", "r²SCAN puts the magnetic metals Cr, Fe and Co too low in energy beside many of their compounds, so one that has been made can seem unstable, most of all where that element is among its competing phases.", "r²SCAN can give a metal moments that are too large, or that the real one lacks, and can choose the wrong order."], "structure": {"cell": {"a": 4.38, "c": 6.564}, "sites": [["Zr", "2g", 0, 0.5, 0.2555], ["Cr", "1a", 0, 0, 0], ["Ir", "1b", 0.5, 0.5, 0], ["Ir", "1d", 0, 0, 0.5], ["Cu", "1c", 0.5, 0.5, 0.5], ["Al", "2g", 0, 0.5, 0.7421]], "relaxed_in": "r²SCAN", "starting_structure": "a calculated one from the Open Quantum Materials Database"}, "values": {"anisotropy_constant_MJ_per_m3": 1.36, "anisotropy_energy_meV_per_magnetic_atom": 1.1, "easy_axis": "c", "direction_is_clear_of_the_k_point_error": true, "anisotropy_field_T": 12, "magnetic_hardness_parameter": 4.71, "bound_on_the_energy_product_kJ_per_m3": 15, "spin_magnetisation_T": 0.28, "orbital_moments_μB": {"spins along c": {"Zr": -0.018, "Cr": 0.024, "Ir1": 0.035, "Ir2": 0.005, "Cu": 0.005, "Al": -0.002}, "spins along a": {"Zr": -0.022, "Cr": 0.007, "Ir1": 0.012, "Ir2": 0.014, "Cu": 0.005, "Al": -0.002}}}, "ground_state": {"method": "r²SCAN", "program": "dft", "energy_above_hull_meV_per_atom": 72, "magnetic_order": "ferromagnetic"}, "notes_on_the_results": {"notes": ["Spin–orbit coupling is added to the collinear state by second variation. In r²SCAN the spin moments within atomic spheres are Zr −0.08, Cr 3.19, Ir1 −0.05, Ir2 0.12, Cu −0.04, Al −0.04 μB.", "The easy axis is c. Spins at right angles to it, along a, cost 1.07 meV per magnetic atom more, so K = 1.36 MJ/m³, to within about 0.04 from the k-points and how they are summed.", "In meV per magnetic atom, the energy along a less that along c is made of +1.03 from spin–orbit coupling in second variation with smearing, +0.05 from removing the smearing and −0.01 from the dipolar fields between the atoms (without a sample's shape). Half the change in each element's spin–orbit energy is Zr −0.05, Cr −0.04, Ir +1.07, Cu −0.01, Al +0.01. That splits what two elements cause together equally between them, and would add up to the first part if second order were exact.", "Orbital moments are means over a site's atoms, projected on orthogonalised (Löwdin) atomic orbitals, in second variation, and positive where parallel to the atom's spin.", "The dipolar part is summed over the spin density of the run without spin–orbit coupling. It leaves out each atom's field on itself, taking an atom to be all the points that lie nearest to it.", "In its projected form, r²SCAN sees the spin density only along the direction that is being tested, so a tilt of the spins away from that direction has no exchange field.", "The finest k-mesh has 11,664 points. The directions' energies are summed on it by tetrahedra, which have no smearing but converge more slowly with the k-mesh. The density, the spin and orbital moments and the elements' shares have a Gaussian smearing of 0.1 eV. The PAW data and the cutoff, of 627 eV, are the defaults of the DFT code."]}, "run_times": {"this_property": ["r²SCAN single point (8 atoms, 432 k-points, spin-polarised): 79 s on 4 vCPUs (Intel Xeon).", "NumPy and SciPy, dipolar sum over the spin density: 9 s on 4 vCPUs (Intel Xeon).", "r²SCAN single point with force-theorem magnetic anisotropy, continued from the converged state, 2 runs (8 atoms, 432 k-points, spin-polarised): 11 min (3,456-point k-mesh for the non-self-consistent bands) and 23 min (11,664-point k-mesh for the non-self-consistent bands) on 4 vCPUs (Intel Xeon).", "Together these used 2.3 vCPU-hours."]}}